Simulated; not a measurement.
{"formula": "Cs2SO4", "space_group": "Pnma", "property": "the optical frequencies, with the atoms that move in each", "method": {"name": "lattice dynamics at Γ, starting from the crystal as relaxed in SCAN", "program": "VASP 6.6.1", "run_in": "SCAN", "as_run": ["VASP calculated the vibrations at Γ from displacements in SCAN, for the relaxed crystal."], "in_general": "The harmonic frequencies at the zone centre of the primitive cell are calculated in the ground state's own method and magnetic order, for a metal or an insulator. They leave out the longitudinal shift, anharmonicity and the rest of the zone, so they can't show that a crystal is stable. Against 15 or more crystals' measurements, r²SCAN's and HSE06's highest frequency was typically 2 or 3% off, more if soft. Our DFT code gives the force constants, or VASP the forces on displaced atoms, from which our own scripts take them. The scripts impose the crystal's symmetry and the acoustic sum rule, and find the modes."}, "notes": ["VASP calculated the vibrations at Γ from displacements in SCAN, for the relaxed crystal."], "structure": {"cell": {"a": 8.257, "b": 6.23, "c": 10.89}, "sites": [["Cs", "4c", 0.0149, 0.25, 0.1983], ["Cs", "4c", 0.3243, 0.25, 0.9068], ["S", "4c", 0.2557, 0.25, 0.5814], ["O", "4c", 0.2029, 0.25, 0.451], ["O", "4c", 0.4343, 0.25, 0.5891], ["O", "8d", 0.1904, 0.0557, 0.6428]], "relaxed_in": "SCAN", "starting_structure": "a measured one from the Crystallography Open Database"}, "values": {"lowest_optical_vibration_at_Γ_in_cm⁻¹": 40, "highest_vibration_at_Γ_without_the_longitudinal_shift_in_cm⁻¹": 1138}, "notes_on_the_results": {"notes": ["Optical vibrations at Γ in cm⁻¹, each with the element that has the largest share of its kinetic energy: 40 (81% Cs), 45 (87% Cs), 49 (77% Cs), 51 (94% Cs), 52 (99% Cs), 52 (89% Cs), 56 (95% Cs), 58 (78% Cs), 58 (97% Cs), 59 (98% Cs), 59 (97% Cs), 59 (76% Cs), 62 (88% Cs), 64 (93% Cs), 64 (99% Cs), 69 (93% Cs), 72 (94% Cs), 72 (97% Cs), 73 (88% Cs), 82 (85% Cs), 84 (88% Cs), 89 (75% O), 91 (74% O), 100 (65% O), 101 (72% O), 102 (71% O), 103 (77% O), 104 (68% O), 107 (57% O), 109 (54% O), 110 (57% O), 110 (86% O), 113 (94% O), 113 (86% O), 114 (97% O), 119 (94% O), 120 (63% O), 121 (75% O), 121 (72% O), 125 (82% O), 128 (81% O), 128 (69% O), 130 (83% O), 133 (87% O), 140 (67% O), 437 (100% O), 439 (100% O), 440 (100% O), 443 (100% O), 444 (100% O), 445 (100% O), 446 (100% O), 447 (100% O), 603 (78% O), 605 (78% O), 606 (78% O), 606 (79% O), 608 (77% O), 608 (77% O), 609 (78% O), 610 (78% O), 612 (78% O), 614 (79% O), 614 (80% O), 620 (80% O), 974 (100% O), 974 (100% O), 975 (100% O), 975 (100% O), 1083 (54% O), 1085 (55% O), 1085 (55% O), 1086 (55% O), 1088 (55% O), 1089 (54% O), 1092 (54% O), 1104 (55% O), 1116 (55% O), 1120 (54% O), 1138 (54% O), 1138 (54% O). In a polar crystal these are the transverse frequencies.", "Each element's frequency in cm⁻¹, if one of its atoms moved in every primitive cell, all in step, with the other atoms held, as a root mean square over sites and directions: Cs 68, S 798 and O 596. The root mean square of all the frequencies at Γ, with the three acoustic ones as zero, is 543 cm⁻¹."]}, "run_times": {"this_calculation": ["VASP, SCAN forces in one displaced cell for Γ phonons, 26 runs (28 atoms, 24 k-points): 4.8 to 11 min each on 16 vCPUs, summing to 3.3 h."]}}